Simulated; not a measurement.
{"formula": "Sr2In3PaSe6", "space_group": "C2/m", "property": "spin–orbit splittings at the band edges", "method": {"name": "r²SCAN with spin–orbit coupling", "program": "dft", "known_error": "In our tests on 11 semiconductors with no atom heavier than tellurium, r²SCAN's split-off energies were typically 5% under the measured ones (in Carrier and Wei, arXiv:cond-mat/0403409), while its gaps are usually too narrow, and its spin splittings have had only one test against measurement (Sakano et al., arXiv:1205.3005)."}, "notes": ["The bands, and so the gap, were made self-consistent with spin–orbit coupling, with no atom moved.", "The crystal has an inversion, which with time reversal keeps every level twofold, so no band's spins are split.", "Coordinates of k are in the reciprocal axes of the conventional cell.", "The remaining notes are on the crystal's structure and ground state.", "Few compounds of Pa have been made, so a missing competing phase is likelier than usual.", "With spin–orbit coupling a gap in r²SCAN+rVV10 is usually too narrow, so it needn't be nearer the real one than the gap without."], "caution": "The crystal's structure or ground state is in some doubt; see the notes after the results.", "values": {"r²SCAN_gap_without_the_coupling_eV": 1.03, "r²SCAN_gap_with_the_coupling_eV": 0.92, "valence_top_at": "zone-boundary point k = (0, 0, 0.5)", "conduction_bottom_at": "near k = (0.17, 0, −0.33)", "valence_spin_splitting_meV": 0, "valence_spin_splitting_coefficient_α_eV_Å": 0, "conduction_spin_splitting_meV": 0, "conduction_spin_splitting_coefficient_α_eV_Å": 0}, "structure": {"cell": {"a": 7.516, "b": 12.934, "c": 7.889, "beta": 107.93}, "sites": [["Sr", "4g", 0, 0.166, 0], ["In", "2c", 0, 0, 0.5], ["In", "4h", 0, 0.3332, 0.5], ["Pa", "2b", 0, 0.5, 0], ["Se", "4i", 0.2748, 0, 0.2286], ["Se", "8j", 0.2222, 0.3501, 0.2158]], "relaxed_in": "r²SCAN+rVV10", "starting_structure": "a calculated one from the Alexandria database"}, "ground_state": {"method": "r²SCAN+rVV10", "program": "dft", "energy_above_hull_meV_per_atom": 72, "magnetic_order": "none"}, "notes_on_the_results": {"notes": ["Without the coupling, the conduction edge at the zone-boundary point k = (0, 1, 0.5) has three levels within 314 meV. With it, the second pair of levels there lies 276 meV higher than the first, and the third 401 meV higher. The closest fit to one threefold level has a split-off energy of 203 meV. That doesn't count as a value, since they may be unrelated f levels of Pa.", "Without the coupling, the valence edge isn't a threefold level that lies clear of the other bands, so it gets no split-off energy.", "The remaining notes are on the crystal's structure and ground state.", "At its size, the gap in r²SCAN+rVV10 is typically 20 to 40% too narrow, by our tests, and can be under half the real one."]}, "run_times": {"this_property": ["r²SCAN single point, 2 runs (12 atoms): 14 s (3×3×3 k-mesh) and 64 s (5×5×5 k-mesh) on 4 vCPUs (Intel Xeon).", "r²SCAN single point with band energies (12 atoms, 3×3×3 k-mesh, bands at 70 k-points): 16 s on 16 vCPUs (Intel Xeon).", "r²SCAN single point with band energies (12 atoms, 3×3×3 k-mesh, bands at 25 k-points): 36 s on 4 vCPUs (Intel Xeon).", "r²SCAN+SOC single point with band energies (12 atoms, 3×3×3 k-mesh, with a search for the band edges over many further k-points): 26 s on 16 vCPUs (Intel Xeon).", "Together these used 19 vCPU-minutes."]}}